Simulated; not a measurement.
{"formula": "LaRh2", "space_group": "Fd-3m", "property": "optical response and colour of a metal", "method": {"name": "r²SCAN", "program": "dft", "known_error": "In our tests on 21 metals, its reflectance near 633 nm missed the measured one by 4 percentage points in the median, but by 19 to 28 in copper, TiN and AuAl₂, and in an earlier test by 38 in VN."}, "notes": ["The spectrum is that of independent particles, without local fields or spin–orbit coupling. The free electrons' damping isn't calculated, but taken as 0.1 eV. The transitions between bands are smeared by 0.1 eV, and their lifetimes, which would smooth peaks and dips, are left out.", "A reflectance is a flat surface's at normal incidence, and the colour is that of its mirror reflection in daylight. They and ε are means over polarisations. The film is free-standing and has that mean ε, and the sunlight is AM1.5G. The sphere is far smaller than the wavelength, and a value for a range is a mean over photon energy. The dip is the lowest clear local minimum from 390 to 750 nm, and its place is only rough.", "r²SCAN misplaces the f levels of La, so the transitions from or to them are unreliable.", "The lowest plasmon is taken as the first energy at which ε₁ rises through zero with an ε₂ under 2, or under 5 if that zero is sharp. The strongest peak of energy loss can lie far higher. Over 8 eV ε₁ often grazes zero, so the plasmon can be many eV wide, and another zero could have counted. Its energy hasn't been tested against measurement."], "structure": {"origin_choice": 2, "cell": {"a": 7.651}, "sites": [["La", "8a", 0.125, 0.125, 0.125], ["Rh", "16d", 0.5, 0.5, 0.5]], "relaxed_in": "r²SCAN", "starting_structure": "a measured one from the Crystallography Open Database"}, "values": {"unscreened_plasma_energy_of_free_electrons_eV": 3.65, "lowest_plasmon_eV": 10.17, "interband_onset_eV": null, "reflectance_percent": {"450 nm": 53, "550 nm": 59, "633 nm": 67, "650 nm": 69}, "permittivity_at_633_nm": {"ε1": -11, "ε2": 25}, "dip_in_reflectance": {"wavelength_nm": 480, "reflectance_percent": 50}, "interband_ε2": {"0.5 eV": 64, "0.75 eV": 60, "1 eV": 54, "1.25 eV": 47, "1.5 eV": 43, "2 eV": 23, "3 eV": 18, "5 eV": 9.8}, "plasmonic_quality_−ε1/ε2_at_633_nm": 0.46, "colour_CIELAB": {"L*": 81, "a*": 5, "b*": 6, "C*": 8}, "sunlight_absorbed_by_an_opaque_piece_percent": 37, "daylight_through_a_10_nm_film_percent": 22, "absorption_of_a_small_sphere_in_water_um2_per_um3": {"400 to 700 nm": 13, "700 to 1350 nm": 3.1}, "mean_interband_ε2_from_800_to_2500_nm": 53}, "ground_state": {"method": "r²SCAN", "program": "dft", "energy_above_hull_meV_per_atom": 0, "magnetic_order": "none"}, "notes_on_the_results": {"notes": ["The mean ε₁ first rises through zero at 0.49 eV, but with an ε₂ of 75 that is too damped to count as a plasmon. The lowest zero that is sharp, or has little loss, is the plasmon at 10.17 eV.", "The mean ε₂ of the transitions between bands is already over 1 at 0.3 eV, the lowest energy that is looked at, so no onset is given. A clear window, in which it stays under 1 just above the plasmon, is looked for only where the plasmon lies under 5 eV.", "The absorption of a small sphere of it in water has no strong, clear peak between 0.5 and 5 eV, but rises to 50 μm² per μm³ by 5 eV. The sphere's plasmon needs ε₁ near −3.5 and a small ε₂."]}, "run_times": {"this_property": ["r²SCAN single point with independent-particle optics (6 atoms, 8×8×8 k-mesh, 78 empty bands): 5.9 min on 4 vCPUs (AMD EPYC)."]}}